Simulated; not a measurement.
{"formula": "CrHf3S8", "space_group": "R-3m", "property": "magnetic moments under pressure", "method": {"name": "r²SCAN+rVV10, from cells of slightly less and more volume with the shape and atoms relaxed, at 0 K", "program": "dft", "known_error": "In our tests of r²SCAN on three strongly magnetic metals, the net moment's fall with pressure was within 12% of the measured one in two of them, but three times too small in YFe₂, and in 29 crystals whose d ln m/d ln V was 1 or more, another meta-GGA found no magnetic order in half, and typically differed by a factor of two in the rest."}, "notes": ["Its molecules, chains or layers are only weakly bound to one another, so the modulus, and any slope per GPa, is rough.", "The values leave out spin–orbit coupling.", "The remaining notes are on the crystal's structure and ground state.", "Without a U, r²SCAN+rVV10 can turn an insulating sulfide or selenide with moments into a metal, as r²SCAN did GaV₄S₈ in our tests, though most such metals had no gap in HSE06 either.", "r²SCAN+rVV10 can give a metal moments that are too large, or that the real one lacks, and can choose the wrong order."], "caution": "The crystal's structure or ground state is in some doubt; see the notes after the results.", "values": {"log_moment_slope_with_log_volume": 0.23, "hydrostatic_bulk_modulus_GPa": 32.9}, "structure": {"cell": {"a": 7.136, "c": 17.612}, "sites": [["Cr", "3a", 0, 0, 0], ["Hf", "9e", 0.5, 0, 0], ["S", "6c", 0, 0, 0.25], ["S", "18h", 0.1605, 0.8395, 0.08]], "relaxed_in": "r²SCAN+rVV10", "starting_structure": "a calculated one from the Alexandria database"}, "ground_state": {"method": "r²SCAN+rVV10", "program": "dft", "energy_above_hull_meV_per_atom": 92, "magnetic_order": "antiferromagnetic", "kind_of_order_is_decided_in_this_method": false}, "notes_on_the_results": {"notes": ["With 2% less and more volume (steps of 0.02 in ln V), and the shape and atoms relaxed, in the same magnetic order, the pressure changes by +0.74 and −0.58 GPa, which is a bulk modulus of 32.9 GPa. Each 1% of volume changes a by 0.12% and c by 0.76%.", "The integral of the spin density's size, which is 0.30 μB per atom, changes by −0.52% when squeezed and by +0.39% when stretched, so d ln m/d ln V is 0.23.", "The remaining notes are on the crystal's structure and ground state.", "The magnetic order is undecided, since the lowest states are too close to rank with confidence.", "The ground state's Fermi level lies about 0.3 eV below a gap of about 1.3 eV, with 2 holes between them for every 24 atoms."]}, "run_times": {"this_property": ["r²SCAN+rVV10 relaxation in a fixed cell, 7 runs (24 atoms, 196 k-points, spin-polarised): from 29 s (2 steps) to 2.0 min (3 steps) on 16 vCPUs (Intel Xeon), summing to 6.6 min."]}}